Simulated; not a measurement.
{"formula": "Tm10S19", "space_group": "P4_2/n", "property": "Bader charges", "method": {"name": "r²SCAN, with Bader's analysis of the density", "program": "our DFT code", "known_error": "In our tests on ten compounds of lanthanides with 4f in the core, our DFT code's charge on the lanthanide was 0.03 to 0.08 e higher than VASP's, and no other element's differed by more."}, "notes": ["Sites are numbered by element in the order of the structure's list, and are given only where an element's atoms differ by 0.05 e or more.", "A Bader charge is not an oxidation state: in a salt it's usually smaller, and in an alloy it also counts how the atoms share the space.", "Our own script averages the atoms' charges, and gives any maximum of the density on a bond between two like atoms of a non-metal or metalloid to those atoms.", "The remaining notes are on the crystal's structure and ground state.", "Tm is calculated as trivalent, with its 4f electrons held in the core, so their moment and levels are left out. Its PAW file is pslibrary's, regenerated with an added f projector that was set by agreement with VASP.", "Tm's empty 4f level may really lie below the conduction band, and narrow the gap."], "structure": {"origin_choice": 2, "cell": {"a": 8.528, "c": 15.543}, "sites": [["Tm", "4e", 0.75, 0.25, 0.1157], ["Tm", "8g", 0.0412, 0.1516, 0.3786], ["Tm", "8g", 0.0539, 0.1453, 0.8957], ["S", "2a", 0.25, 0.25, 0.25], ["S", "4e", 0.75, 0.25, 0.4357], ["S", "8g", 0.0289, 0.6918, 0.2502], ["S", "8g", 0.0482, 0.1516, 0.0715], ["S", "8g", 0.0539, 0.1492, 0.5617], ["S", "8g", 0.0701, 0.6162, 0.7502]], "relaxed_in": "r²SCAN", "starting_structure": "a calculated one from the Materials Project"}, "values": {"mean_charges_e": {"Tm": 1.97, "S": -1.04}, "charges_of_unlike_sites_e": {"S1": -1.09, "S2": -1.31, "S3": -0.69, "S4": -1.31, "S5": -1.31, "S6": -0.7}, "mean_basin_volumes_Å3": {"Tm": 13.9, "S": 22.5}}, "ground_state": {"method": "r²SCAN", "program": "our DFT code", "energy_above_hull_meV_per_atom": 27, "magnetic_order_without_4f_moments": "none"}, "notes_on_the_results": {"notes": ["The remaining notes are on the crystal's structure and ground state.", "At its size, the gap in r²SCAN is typically 20 to 40% too narrow, by our tests, and can be under half the real one."]}, "run_times": {"this_property": ["Our DFT code, r²SCAN single point with Bader charges (58 atoms, 36 k-points): 62 s on 16 vCPUs (Intel Xeon)."]}}